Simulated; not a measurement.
{"formula": "C18H48GeSi3Sn", "space_group": "R3", "property": "spin–orbit splittings at the band edges", "method": {"name": "r²SCAN with spin–orbit coupling", "program": "dft", "known_error": "In our tests on 11 semiconductors with no atom heavier than tellurium, r²SCAN's split-off energies were typically 5% under the measured ones (in Carrier and Wei, arXiv:cond-mat/0403409), while its gaps are usually too narrow, and its spin splittings have had only one test against measurement (Sakano et al., arXiv:1205.3005)."}, "notes": ["The bands, and so the gap, were made self-consistent with spin–orbit coupling, with no atom moved.", "Coordinates of k are in the reciprocal axes of the conventional cell.", "The remaining notes are on the crystal's structure and ground state.", "In a crystal of molecules, the gap in r²SCAN+rVV10 was typically 35 to 45% narrower than by G₀W₀ in our tests."], "structure": {"cell": {"a": 14.443, "c": 10.913}, "sites": [["Sn", "3a", 0, 0, -0.0003], ["Ge", "3a", 0, 0, 0.2386], ["Si", "9b", 0.0562, 0.8822, 0.3167], ["C", "9b", 0.0228, 0.1523, 0.9297], ["C", "9b", 0.0235, 0.8596, 0.4846], ["C", "9b", 0.0549, 0.1702, 0.795], ["C", "9b", 0.0583, 0.2629, 0.296], ["C", "9b", 0.0941, 0.6793, 0.9056], ["C", "9b", 0.1758, 0.4305, 0.6181], ["H", "9b", -0.0048, 0.1062, 0.7373], ["H", "9b", -0.0105, 0.4371, 0.9948], ["H", "9b", 0.01, 0.7535, 0.1425], ["H", "9b", 0.0098, 0.6947, 0.2845], ["H", "9b", 0.0404, 0.268, 0.1997], ["H", "9b", 0.0434, 0.8683, 0.7778], ["H", "9b", 0.0532, 0.9348, 0.5343], ["H", "9b", 0.0599, 0.8164, 0.5255], ["H", "9b", 0.0616, 0.2451, 0.7622], ["H", "9b", 0.0877, 0.2145, 0.9847], ["H", "9b", 0.0994, 0.4168, 0.0146], ["H", "9b", 0.0998, 0.3636, 0.5854], ["H", "9b", 0.1439, 0.7662, 0.9101], ["H", "9b", 0.1879, 0.125, 0.4995], ["H", "9b", 0.1838, 0.4168, 0.7149], ["H", "9b", 0.1865, 0.7602, 0.5691]], "relaxed_in": "r²SCAN+rVV10", "starting_structure": "a measured one from the Crystallography Open Database"}, "values": {"r²SCAN_gap_without_the_coupling_eV": 4.79, "r²SCAN_gap_with_the_coupling_eV": 4.75, "valence_top_at": "near k = (0.58, −0.12, 0.46)", "conduction_bottom_at": "Γ", "valence_split_off_energy_eV": 0.17, "valence_spin_splitting_meV": 16, "valence_spin_splitting_coefficient_α_eV_Å": 0.14, "conduction_spin_splitting_meV": 0, "conduction_spin_splitting_coefficient_α_eV_Å": "under 0.05"}, "ground_state": {"method": "r²SCAN+rVV10", "program": "dft", "energy_above_hull_meV_per_atom": 72, "magnetic_order": "none"}, "notes_on_the_results": {"notes": ["Without the coupling, the valence edge at the zone-boundary point k = (0.5, 0, 0.5) has three levels within 143 meV. With it, the second pair of levels there lies 87 meV lower than the first, and the third 242 meV lower. That fits one threefold level which the crystal field has split, with a split-off energy of 171 meV, though the levels' orbitals weren't examined.", "Without the coupling, the conduction edge isn't a threefold level that lies clear of the other bands, so it gets no split-off energy.", "Spins at the valence edge: the band's two branches lie 16 meV apart. The edge lies 0.060 Å⁻¹ from the zone-boundary point k = (0.5, 0, 0.5), where time reversal makes them meet, and 2.8 meV higher than the band there. Near that point they part by 2αk, with a linear coefficient α of 0.14 eV Å roughly along [1 −3 0] and next to nothing across it. The spins keep mostly to one axis, roughly along [3 1 0]. Their component along it makes up 98% of their squared length, with each direction of k weighted by its splitting squared. The points that are equivalent to it, or nearly, have other axes, and over them all the share is 49%. Rashba's pattern makes up 41% of the spins' squared length, with the same weights.", "Spins at the conduction edge: the band's two branches lie within 1 meV of each other. Near Γ they have no splitting that is linear in k, or one with a coefficient under 0.05 eV Å."]}, "run_times": {"this_property": ["r²SCAN single point, 2 runs (71 atoms): 11 s (3×3×3 k-mesh) and 20 s (4×4×4 k-mesh) on 16 vCPUs (Intel Xeon).", "r²SCAN single point with band energies, 3 runs (71 atoms, 3×3×3 k-mesh): from 9 s (bands at 7 k-points) to 30 s (bands at 39 k-points) on 16 vCPUs, summing to 64 s.", "r²SCAN+SOC single point with band energies (71 atoms, 3×3×3 k-mesh, with a search for the band edges over many further k-points): 59 s on 16 vCPUs (AMD EPYC).", "Together these used 41 vCPU-minutes."]}}